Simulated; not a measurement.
{"formula": "BaPd2Ag10", "space_group": "Fmmm", "property": "plasma frequency and Fermi velocity", "method": {"name": "r²SCAN", "program": "The DFT code and BoltzTraP2 26.3.1", "known_error": "In our tests on 28 metals, its plasma frequencies missed the measured ones by 13% in the median and were mostly too high, most of all in the magnets Fe and FeSn, at 1.7 and 2.6 times the measured."}, "notes": ["BoltzTraP2 interpolated the bands from 7480 irreducible k-points. The sums over the Fermi surface are at 300 K, without spin–orbit coupling. The plasma frequency is Drude's, unscreened. All electrons are taken to have one mean free path λ, which isn't calculated. Correlations that make electrons heavier are left out."], "structure": {"cell": {"a": 5.515, "b": 13.536, "c": 13.404}, "sites": [["Ba", "4a", 0, 0, 0], ["Pd", "8d", 0.25, 0, 0.25], ["Ag", "8e", 0.25, 0.25, 0], ["Ag", "16m", 0, 0.1132, 0.3852], ["Ag", "16m", 0, 0.1742, 0.1796]], "relaxed_in": "r²SCAN", "starting_structure": "a calculated one from the Alexandria database"}, "values": {"plasma_frequency_eV": 4.79, "rms_fermi_velocity_1e5_m_per_s": 7.13, "resistivity_times_mean_free_path_1e-16_ohm_m2": 16.2, "lowest_plasma_frequency_eV": 4.53, "highest_plasma_frequency_eV": 4.92, "resistivity_times_mean_free_path_along_best_axis_1e-16_ohm_m2": 14.9, "resistivity_times_mean_free_path_along_worst_axis_1e-16_ohm_m2": 18.6}, "ground_state": {"method": "r²SCAN", "program": "dft", "energy_above_hull_meV_per_atom": 40, "magnetic_order": "none"}, "notes_on_the_results": {"notes": ["The plasma frequency is 4.92 eV along b, 4.91 along a and 4.53 along c, with a root mean square of 4.79. On their own k-mesh, these sums have 0.33 states per eV and atom at the Fermi level.", "The resistivity times λ is 14.9 × 10⁻¹⁶ Ω m² along a, 15.6 along b and 18.6 along c, with a harmonic mean of 16.2."]}, "run_times": {"this_property": ["r²SCAN single point with band energies, 24 runs (13 atoms, 160 k-points): from 9 s (bands at 69 k-points) to 1.7 min (bands at 528 k-points) on 16 vCPUs, summing to 13 min.", "BoltzTraP2, band interpolation and Boltzmann transport, 5 runs (13 atoms, 5 bands): from 5 s (69 irreducible k-points) to 94 s (2,835 irreducible k-points) on 4 vCPUs (AMD EPYC), summing to 2.3 min.", "BoltzTraP2, band interpolation and Boltzmann transport (13 atoms, 5 bands, 7,480 irreducible k-points): 3.0 min on 32 vCPUs (AMD EPYC).", "Together these used 5.1 vCPU-hours."]}}